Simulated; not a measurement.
{"formula": "CuBeAsO4", "space_group": "I-4", "property": "refractive index and optical absorption", "method": {"name": "r²SCAN by independent particles, moved to HSE06's gap, without excitons, local fields, phonons or spin–orbit coupling", "program": "dft", "known_error": "In our tests on 54 crystals with direct gaps over 1.2 eV, it missed the refractive index measured below the gap by 3% on average, while Abbe numbers were about a quarter too high, and absorption near the edge was often only half the measured."}, "notes": ["The onsets share the error of HSE06's gap. In our tests on 80 compounds of Cu or Ag, HSE06 missed the measured gap by 0.35 eV on average, and was usually too narrow.", "The remaining notes are on the crystal's structure and ground state.", "r²SCAN binds monovalent Cu in oxides too weakly against divalent Cu and the metal, by about 0.1 eV for each Cu atom in our test against measurement. So it makes Cu₂O unstable against CuO and Cu, though the real one is stable.", "r²SCAN puts Cu's and Ag's filled d levels too high, so such a compound's gap is typically 0.8 to 1.5 eV too narrow, and can close."], "caution": "Some of these results are doubtful; see the notes after them.", "structure": {"cell": {"a": 4.578, "c": 7.444}, "sites": [["Cu", "2a", 0, 0, 0], ["Be", "2c", 0, 0.5, 0.25], ["As", "2b", 0, 0, 0.5], ["O", "8g", 0.1673, 0.2592, 0.3737]], "relaxed_in": "r²SCAN", "starting_structure": "a calculated one from the Alexandria database"}, "values": {"refractive_index_at_long_wavelengths": 1.84, "electronic_permittivity": 3.39, "refractive_index_at_589_nm": 1.9, "refractive_index_at_589_nm_by_polarisation": {"across c": 1.93, "along c": 1.83}, "birefringence_at_long_wavelengths": 0.077, "birefringence_at_589_nm": 0.098, "abbe_number": null, "onset_of_direct_absorption_at_1_per_μm_eV": 2.85, "onset_above_band_gap_eV": 0.6, "onset_of_direct_absorption_at_10_per_μm_eV": 4.39, "direct_absorption_at_589_nm_per_μm": 0, "efficiency_of_an_ideal_solar_cell_0.5_μm_thick_by_direct_absorption_percent": 6.4}, "ground_state": {"method": "r²SCAN", "program": "dft", "energy_above_hull_meV_per_atom": 51, "magnetic_order": "none"}, "notes_on_the_results": {"notes": ["Every transition is moved up by 1.75 eV, which makes the least direct gap 2.58 eV, as in HSE06. The band gap in HSE06 is 2.24 eV, and without phonons nothing is absorbed between the two.", "The transition across r²SCAN's least direct gap, at Γ, is weak: its Kane energy 2|p|²/m is 0.03 eV, as a mean over polarisations (0.00 across c and 0.10 along c). No transition at that point up to 3.0 eV higher has a mean Kane energy of 1 eV.", "Some polarisation reaches 1 per μm at 2.63 eV, and at 2.86 eV all of them do, a spread of 0.23 eV. By axis, it is first reached at 2.86 eV across c and 2.63 eV along c.", "Up to 10 eV, the mean ε₂, smoothed by 0.1 eV, has peaks of 1.5 at 4.7 eV, 1.7 at 5.2 eV, 1.8 at 6.9 eV and 2.4 at 9.0 eV.", "The mean index rises by 0.0645 from 656 to 486 nm, for an Abbe number of 13.9, which doesn't count, since the crystal absorbs at or near those wavelengths.", "Sunlight (AM1.5G) offers 9.9 mA/cm² above the band gap of 2.24 eV, of which a film 500 nm thick on a mirror, with no reflection at its front, absorbs 3.6 by direct transitions. With only the radiative loss of a perfect absorber with that gap, a film's efficiency would be 6.4%. With so indirect a gap a real film also absorbs with a phonon's help, as silicon does, and could be far more efficient. That is as uncertain as the absorption near the edge.", "The shift exceeds the gap that it corrects, so the strength of the absorption near the edge is uncertain."]}, "run_times": {"this_property": ["HSE06 single point with band energies (7 atoms, 6×6×6 k-mesh, bands at 2 k-points): 9 s on 16 vCPUs (Intel Xeon).", "r²SCAN single point with independent-particle optics (7 atoms, 432 k-points, 49 bands, k·p interpolation between the k-points): 20 s on 4 vCPUs (AMD EPYC).", "r²SCAN single point with independent-particle optics (7 atoms, 432 k-points, 1 k-point for the optics, 10 empty bands): 12 s on 4 vCPUs (AMD EPYC).", "Together these used 4.5 vCPU-minutes."]}}